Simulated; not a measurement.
{"formula": "CsAmS4", "space_group": "P4/nbm", "property": "magnetic ground state among collinear orders", "method": {"name": "r²SCAN+rVV10", "program": "dft", "known_error": "On compounds of Ce, Yb and the actinides in our tests, it told rightly whether a magnet has a net moment or is an antiferromagnet in 29 of 41, and gave moments to 30 of 43 that have no magnetic order."}, "notes": ["The moments are spins alone, and a site's is that within a sphere whose radius is about 0.4 of its atom's shortest bond.", "The values with spin–orbit coupling rest on a further run, with no atom moved and the spins started along c. All the others leave it out.", "The polarisation is averaged over about 0.1 eV.", "Nearly all the compounds of Am from which the hull is built are copies of like elements' compounds, so a missing competing phase is likelier than usual.", "A partly filled 5f shell has several states in r²SCAN, and a calculation can end in one that is up to 0.1 eV per atom above the lowest, with another gap and another ranking of the magnetic orders. In our tests against measurement, r²SCAN bound trivalent americium too weakly, by about 0.8 eV for each Am atom, and tetravalent by 0.4. So it can make americium divalent where it really isn't.", "The moments on americium are the spins alone, without the orbital moment. In trivalent americium, the usual kind, the orbital moment cancels the spin, so americium may really have no moment.", "The ground state's two gaps alone don't show whether spin–orbit coupling has inverted the bands.", "r²SCAN+rVV10 can give a metal moments that are too large, or that the real one lacks, and can choose the wrong order."], "caution": "Some of these results are doubtful; see the notes after them.", "structure": {"origin_choice": 2, "cell": {"a": 5.99, "c": 8.665}, "sites": [["Cs", "2a", 0.25, 0.25, 0], ["Am", "2b", 0.25, 0.25, 0.5], ["S", "8m", 0.1265, 0.8735, 0.3077]], "relaxed_in": "r²SCAN+rVV10", "starting_structure": "a guess, made by putting other elements into another crystal's structure, with its cell estimated from like compounds, by learned potentials and a fit to DFT's volumes"}, "values": {"magnetic_order": "ferromagnetic", "kind_of_order_is_decided_in_this_method": false, "net_moment_μB_per_formula_unit": 6.0, "magnetisation_T": 0.45, "site_moments_μB": {"Am": 5.96, "S": -0.05}, "spin_polarisation_at_fermi_level_percent": 100, "whole_band_gap_of_the_insulating_spin_eV": 1.99, "with_spin_orbit": {"sizes_of_spin_moments_μB": {"Am": 5.74}, "net_spin_moment_μB_per_formula_unit": 5.84}, "without_it_on_the_same_k_points": {"sizes_of_spin_moments_μB": {"Am": 5.96}, "net_spin_moment_μB_per_formula_unit": 6.0}, "list_of_orders": [{"order": "parallel spins", "energy_meV_per_magnetic_atom": 0}, {"order": "spins opposed in none of the Am–Am pairs at 4.24 Å, none at 5.99 Å and all at 8.67 Å", "energy_meV_per_magnetic_atom": 0.2}, {"order": "spins opposed in half of the Am–Am pairs at 4.24 Å, all at 5.99 Å and all at 8.67 Å", "energy_meV_per_magnetic_atom": 8.3}, {"order": "spins opposed in half of the Am–Am pairs at 4.24 Å, all at 5.99 Å and none at 8.67 Å", "energy_meV_per_magnetic_atom": 8.4}, {"order": "spins opposed in all of the Am–Am pairs at 4.24 Å, none at 5.99 Å and all at 8.67 Å", "energy_meV_per_magnetic_atom": 20}]}, "ground_state": {"method": "r²SCAN+rVV10", "program": "dft", "energy_above_hull_meV_per_atom": 13}, "notes_on_the_results": {"notes": ["By their coarse meshes of k-points, the list's energies can be several meV off.", "The magnetic order is undecided, since the lowest states are too close to rank with confidence. One of them has opposed spins and no net moment, and the values are for another.", "This is the lowest state found from 12 collinear starts. The list's distances and energies, per Am, are from rougher runs with fewer k-points, on the structure relaxed from parallel spins. With the full k-points, and relaxed only where that promised a gain, the best other state lies 0.2 meV per Am higher. The list leaves out further states, from +20 up.", "It is a half-metal, with its gap in the minority spin. r²SCAN puts the filled 5f levels of americium too high and the empty ones too low, which can close a gap, and then makes its magnetic order and spin polarisation unreliable."]}}